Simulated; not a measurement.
{"film": "amorphous In–Ga–Zn oxide (In:Ga:Zn = 2:2:1)", "defect": "one added H", "method": "Plane-wave PAW DFT in VASP 6.6.1, with the potentials In_d, Ga_d_GW, Zn, O and H, at 450 eV, in a periodic amorphous cell of about 72 metal atoms, made self-consistent at the one k-point (¼, ¼, ¼). Each run begins with a rough one in PBEsol, which in a charged cell gives a BRMIX warning, as it starts from neutral atoms. Every run is a single point at a structure that r²SCAN relaxed in our DFT code, in a cell that a learned potential had quenched. A defect's structure is a minimum from a search about one site. It needn't be the lowest there, nor its charge the stable one. The cell has one defect for about 100 O, and a uniform background cancels any charge. Its O are matched to the perfect film's by the least movement, which also names any vacant site, and a distance from the defect is from the nearest of that site and its H. r²SCAN and LAK are meta-GGAs, and HSE06 is a screened hybrid. A quadrupole coupling, as NMR sees it, is C_Q = eQV_zz/h, where V_zz is the largest principal value in size of the electric field gradient at the nucleus, with the atoms at rest and no spin. η is that tensor's asymmetry, from 0 to 1, and near 1 the sign of C_Q means little. Q is 2.85783 for ²H, −25.58 for ¹⁷O, 772 for ¹¹⁵In, 107 for ⁷¹Ga and 122 for ⁶⁷Zn, in mb (Pyykkö, Mol. Phys. 116, 1328, 2018), the last good to 8%. The cores are frozen, so their polarisation is left out. The atoms described are any H, any hydroxyl's O, the nearest metal to any H on metal and, where electrons are trapped, the nearby metal or pair of metals whose spheres gain most s electrons in r²SCAN. Beside an H, those must also match the metals that hold the electrons in our DFT code. If that leaves no O or no metal, the most changed one is added, which is that within 4 Å whose 1s level the defect moves most, up or down. In, Ga and Zn count as bonded to O within 2.65, 2.35 and 2.5 Å, and to H within 2.45, 2.2 and 2.25, and H to O within 1.3.", "film's_making": "The film is modelled by 8 cubic, periodic and stoichiometric cells of 168 atoms, with no surface and no hydrogen of their own. A learned potential cooled each from a melt, at 10 K/ps from 1,900 to 700 K, at no pressure. r²SCAN relaxed the cells to zero pressure, though a cube keeps a shear stress of about 1 GPa, and aged them: it put a vacancy (neutral, and +2) or a proton at each O, or a hydride beside each metal atom, relaxed, undid that and relaxed again, and kept any form that was over 0.04 eV lower with no O–O or metal–metal bond. A wider search can still find lower ones. A sputtered or ALD film isn't made so, and its structure may differ.", "known_errors": "Against PySCF's r²SCAN with all electrons in 11 small molecules, the gradients at In, Ga and Zn were on average 10 to 12% too small with the usual potentials, and 2 to 4% with semicore ones, which free the next s and p shells. With either they were about 4% too small at O, and 3% too large at H. In four cells of amorphous InGaZnO₄, semicore potentials raised In's by 10%, Ga's by 9% and Zn's by 4%. No value here is corrected for that. In five defects' cells with the usual potentials, a cutoff of 600 eV or four k-points moved an element's in r²SCAN by under 1% on average. No larger cell was tried, and no second code has repeated a film.", "lab_check": "Against seven measured couplings of Zn, Ga and O in crystalline oxides and hydroxides, r²SCAN's median miss was 20%, which misses our bar of 15%, LAK's 20% and HSE06's 18%. r²SCAN's were 20 to 26% too small at three Ga, 43% at the one Zn, and up to 17% too large at three O. With semicore potentials, which we tried afterwards, its median miss was 18%. We found none at In or H, or in a film.", "series": "Quadrupole couplings: added H atoms in amorphous In–Ga–Zn oxide (In:Ga:Zn = 2:2:1)", "cell": {"name": "cell 6, site 74", "atoms_with_no_defect": "In28 Ga28 Zn14 O98", "side_Å": 13.03, "film's_density_g/cm³": 5.88}, "charge": "+1", "hydrogen_is": "a hydroxyl", "atoms_within_4_Å_of_the_defect_or_described_below,_by_their_numbers_in_this_cell,_xyz_in_Å": "H 168: 0.00 0.00 0.00; O 144: 0.78 0.07 -0.59; O 134: -1.42 -0.51 1.07; Zn 61: 0.42 -1.05 -2.19; Zn 60: -2.24 -1.49 -0.44; Ga 40: -2.18 1.11 1.29; O 74: -0.68 -2.36 -1.27; In 25: 1.76 1.92 -0.93; O 151: 1.26 -0.35 2.58; In 1: 2.61 -0.82 0.95; O 87: -1.71 2.45 0.09; O 160: 1.84 -2.61 0.27; O 109: 2.90 1.21 0.68; In 21: -0.64 -1.34 2.94; Zn 67: 1.33 1.63 2.58; O 115: -3.01 -0.21 -1.61; O 81: -1.12 1.89 2.64; O 102: 1.07 3.10 1.20; In 12: 0.06 -3.61 0.39; O 101: -0.56 -0.10 -3.60; O 105: 0.73 2.66 -2.68; O 90: -1.18 -3.12 2.04", "nuclei": [{"nucleus": "²H of atom 168", "is": "a hydroxyl's H", "neighbours_(and_how_many_O_each_metal_has)": "nearest O at 0.985 and 1.85 Å; its O has Zn at 1.99 Å (4 O), In at 2.12 Å (6 O), In at 2.55 Å (6 O)", "C_Q_MHz": {"r²SCAN": 0.235, "LAK": 0.234, "HSE06": 0.236}, "η": {"r²SCAN": 0.04, "LAK": 0.04, "HSE06": 0.04}}, {"nucleus": "¹⁷O of atom 144", "is": "a hydroxyl's O", "neighbours_(and_how_many_O_each_metal_has)": "Zn at 1.99 Å (4 O), In at 2.12 Å (6 O), In at 2.55 Å (6 O); H at 0.985 Å", "from_the_defect_Å": 0.98, "in_the_perfect_film": "Zn at 1.89 Å (4 O), In at 2.03 Å (5 O), In at 2.17 Å (6 O)", "moved_from_there_Å": 0.16, "in_the_perfect_film_in_r²SCAN": {"C_Q_MHz": 3.51, "η": 0.37}, "C_Q_MHz": {"r²SCAN": -5.48, "LAK": -5.69, "HSE06": -5.54}, "η": {"r²SCAN": 0.49, "LAK": 0.42, "HSE06": 0.51}}, {"nucleus": "⁶⁷Zn of atom 61", "is": "the most changed metal within 4 Å", "neighbours": "O at 1.92, 1.94, 1.97 and 1.99 Å; nearest metal Ga at 3.16 Å", "from_the_defect_Å": 2.46, "in_the_perfect_film": "O at 1.89, 1.96, 1.97 and 1.99 Å; nearest metal Ga at 3.13 Å", "moved_from_there_Å": 0.09, "in_the_perfect_film_in_r²SCAN": {"C_Q_MHz": 11.9, "η": 0.91}, "C_Q_MHz": {"r²SCAN": -12.6, "LAK": -12.9, "HSE06": -13.1}, "η": {"r²SCAN": 0.8, "LAK": 0.8, "HSE06": 0.77}}], "other_atoms_within_4_Å": {"columns": "the atom (and its neighbours), its distance from the defect in Å, C_Q in MHz in the perfect film in r²SCAN, the same here in r²SCAN, LAK and HSE06, and η here in r²SCAN", "rows": ["O 134 (InGaZn) 1.85 5.06 3.59 3.29 3.78 0.32", "Zn 60 (4 O) 2.73 5.9 11.3 11.5 11.6 0.68", "Ga 40 (4 O) 2.77 19.2 17.8 17.9 18.5 0.32", "O 74 (In2Zn2) 2.77 2.01 2.12 1.99 2.21 0.79", "In 25 (6 O, was 5 O) 2.77 333 276 274 289 0.67", "O 151 (In3Zn) 2.89 1.95 1.48 1.32 1.63 0.65", "In 1 (6 O) 2.90 -276 -242 -242 -256 0.03", "O 87 (In2Ga) 2.99 4.88 4.55 4.14 4.81 0.65", "O 160 (In2Zn) 3.21 5.45 5.64 5.24 5.89 0.31", "O 109 (In3, was In3Zn) 3.21 3.86 4.45 4.17 4.66 0.61", "In 21 (5 O) 3.29 178 148 144 156 0.55", "Zn 67 (5 O) 3.33 -21.8 -19.5 -20.0 -20.1 0.58", "O 115 (InGaZn) 3.42 4.50 4.51 4.16 4.72 0.60", "O 81 (InGa2Zn, was InGa2) 3.43 3.63 3.50 3.23 3.69 0.83", "O 102 (In2GaZn, was InGaZn) 3.49 -3.15 -2.83 -2.76 -2.88 0.64", "In 12 (5 O) 3.63 128 113 112 120 0.71", "O 101 (InGaZn2) 3.65 1.89 2.06 1.88 2.20 0.66", "O 105 (InGa2) 3.85 4.80 5.13 4.75 5.35 0.26", "O 90 (In3, was In3Zn) 3.91 4.12 4.65 4.44 4.82 0.17"]}, "run_times": ["r²SCAN ground state, with core levels and field gradients, in VASP, 2 runs (168 to 169 atoms): 681 to 792 s each on 16 vCPUs (AMD EPYC, Intel Xeon).", "LAK ground state, with core levels and field gradients, in VASP (169 atoms): 590 s on 16 vCPUs (Intel Xeon).", "HSE06 ground state, with core levels and field gradients, in VASP (169 atoms): 2,971 s on 16 vCPUs (Intel Xeon)."]}